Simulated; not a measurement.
{"formula": "SmS", "space_group": "Fm-3m", "property": "magnetic order and moments", "units": {"net spin moment": "μB per formula unit", "spin moment of Sm": "μB"}, "notes": ["An atom's calculated moment is the spin within a sphere whose radius is about 0.4 of its shortest bond. That isn't what is measured: in an ionic crystal it leaves out part of the ion's spin, a tenth in one test. So no difference from a measured moment is worked out.", "The measured volume is a single paper's, mostly at room temperature, and other papers' can differ from it by 1 or 2%.", "A ground state's magnetic order is among collinear orders.", "A ground state's net spin moment is of the spins alone.", "A ground state's spin moment of Sm is of the spin within an atomic sphere.", "A hybrid's magnetic order is among a few collinear orders from r²SCAN's search.", "The starting structure is a measured one from the Crystallography Open Database, with 2 atoms in the primitive cell.", "Its ground states have the 4f electrons of Sm in the valence, without multiplets, so a moment is a spin moment alone. The real Sm²⁺ ion has no moment in its ground state, since its orbital moment cancels its spin. So the magnetic order here isn't real, though in our tests with r²SCAN+U it moved the gap by 0.5 eV.", "The ground states with a U are in r²SCAN+U (U = 5 eV on Sm).", "Each ground state has the lowest of a few collinear magnetic orders, which needn't be the real crystal's.", "A method without structure_from relaxed the crystal itself. Its time sums all of its runs on this crystal, with any search of magnetic orders. A method with structure_from starts from that ground state, whose runs its time leaves out, and so does one with relaxed_again_from, which then relaxes the crystal by its own method. Runs on elements and free atoms, which many crystals share, are mostly left out too. Machines differ, so like runs' times can differ severalfold. K-points are counted before symmetry."], "notes_on_several_methods": [{"methods": ["LDA", "BLYP", "PBE", "PBEsol", "revPBE", "RPBE", "r²SCAN", "r²SCAN+rVV10"], "note": "The ground state's runs didn't search the filling of the open d or f shell, so a state of lower energy, perhaps with a gap, may have been missed."}], "calculated": {"the local density approximation": [{"method": "LDA", "program": "dft", "values": {"magnetic order": "ferromagnetic", "net spin moment": 5.83, "spin moment of Sm": 5.54}, "volume_above_measured_percent": -16.3, "vCPU_hours": 2.9, "longest_run": "LDA relaxation (8 atoms, 1,728 k-points, spin-polarised, 4 steps): 2.2 min on 16 vCPUs (Intel Xeon)"}], "GGAs": [{"method": "BLYP", "program": "dft", "values": {"magnetic order": "ferromagnetic", "net spin moment": 5.92, "spin moment of Sm": 5.69}, "volume_above_measured_percent": -0.8, "vCPU_hours": 0.94, "longest_run": "BLYP relaxation (4 atoms, 1,936 k-points, spin-polarised, 4 steps): 2.1 min on 16 vCPUs (Intel Xeon)"}, {"method": "PBE", "program": "dft", "values": {"magnetic order": "ferromagnetic", "net spin moment": 5.9, "spin moment of Sm": 5.62}, "volume_above_measured_percent": -7.7, "vCPU_hours": 0.85, "longest_run": "PBE relaxation (8 atoms, 256 k-points, spin-polarised, 5 steps): 97 s on 16 vCPUs (Intel Xeon)"}, {"method": "PBEsol", "program": "dft", "values": {"magnetic order": "ferromagnetic", "net spin moment": 5.86, "spin moment of Sm": 5.57}, "volume_above_measured_percent": -13.3, "vCPU_hours": 2.6, "longest_run": "PBEsol relaxation (2 atoms, 6,912 k-points, spin-polarised, 4 steps): 1.8 min on 4 vCPUs (Intel Xeon)"}, {"method": "revPBE", "program": "dft", "qualified_as": {"magnetic order": "undecided"}, "caution": "Some of these results are doubtful; see the notes after them.", "values": {"magnetic order": "ferromagnetic", "net spin moment": 5.95, "spin moment of Sm": 5.67}, "volume_above_measured_percent": -4.5, "vCPU_hours": 1.3, "longest_run": "revPBE single point (8 atoms, 1,024 k-points, spin-polarised): 91 s on 16 vCPUs (Intel Xeon)", "notes_on_the_results": {"notes": ["In our runs on such 4f spins, the parallel order and the best opposed one mostly lie within a few meV, so a difference this large probably comes from another filling of the 4f orbitals. It isn't counted as a coupling of the spins, and the order is in doubt."]}}, {"method": "RPBE", "program": "dft", "qualified_as": {"magnetic order": "undecided"}, "caution": "Some of these results are doubtful; see the notes after them.", "values": {"magnetic order": "ferromagnetic", "net spin moment": 5.95, "spin moment of Sm": 5.68}, "volume_above_measured_percent": -3.3, "vCPU_hours": 0.96, "longest_run": "RPBE relaxation (4 atoms, 392 k-points, spin-polarised, 4 steps): 52 s on 4 vCPUs (Intel Xeon)", "notes_on_the_results": {"notes": ["In our runs on such 4f spins, the parallel order and the best opposed one mostly lie within a few meV, so a difference this large probably comes from another filling of the 4f orbitals. It isn't counted as a coupling of the spins, and the order is in doubt."]}}], "meta-GGAs": [{"method": "r²SCAN", "program": "dft", "values": {"magnetic order": "ferromagnetic", "net spin moment": 5.91, "spin moment of Sm": 5.68}, "volume_above_measured_percent": -6.3, "vCPU_hours": 1.0, "longest_run": "r²SCAN relaxation (2 atoms, 13×13×13 k-mesh, spin-polarised, 7 steps): 1.7 min on 4 vCPUs (Intel Xeon)"}, {"method": "r²SCAN+rVV10", "program": "dft", "values": {"magnetic order": "ferromagnetic", "net spin moment": 5.89, "spin moment of Sm": 5.66}, "volume_above_measured_percent": -8.1, "vCPU_hours": 3.6, "longest_run": "r²SCAN+rVV10 relaxation (8 atoms, 1,024 k-points, spin-polarised, 4 steps): 3.1 min on 16 vCPUs (Intel Xeon)"}], "functionals with a Hubbard U": [{"method": "r²SCAN+U", "program": "dft", "values": {"magnetic order": "ferromagnetic", "net spin moment": 6.0, "spin moment of Sm": 5.87}, "volume_above_measured_percent": 1.5, "vCPU_hours": 5.3, "longest_run": "r²SCAN+U relaxation (8 atoms, 216 k-points, spin-polarised, 5 steps): 6.3 min on 16 vCPUs (Intel Xeon)"}], "hybrid functionals": [{"method": "B3LYP", "program": "dft", "values": {"magnetic order": "ferromagnetic", "net spin moment": 6.0, "spin moment of Sm": 5.87}, "volume_above_measured_percent": 5.1, "vCPU_hours": 19, "longest_run": "B3LYP single point (4 atoms, 500 k-points, spin-polarised): 23 min on 16 vCPUs (Intel Xeon)"}, {"method": "HSE06", "program": "dft", "qualified_as": {"magnetic order": "undecided"}, "values": {"magnetic order": "ferromagnetic", "net spin moment": 6.0, "spin moment of Sm": 5.86}, "volume_above_measured_percent": 0.6, "vCPU_hours": 15, "longest_run": "HSE06 single point (4 atoms, 500 k-points, spin-polarised): 18 min on 16 vCPUs (Intel Xeon)"}, {"method": "HSEsol", "program": "dft", "qualified_as": {"magnetic order": "undecided"}, "values": {"magnetic order": "ferromagnetic", "net spin moment": 6.0, "spin moment of Sm": 5.83}, "volume_above_measured_percent": -3.6, "vCPU_hours": 12, "longest_run": "HSEsol single point (4 atoms, 500 k-points, spin-polarised): 19 min on 16 vCPUs (Intel Xeon)"}, {"method": "PBE0", "program": "dft", "values": {"magnetic order": "ferromagnetic", "net spin moment": 6.0, "spin moment of Sm": 5.87}, "volume_above_measured_percent": 0.8, "vCPU_hours": 15, "longest_run": "PBE0 single point (4 atoms, 500 k-points, spin-polarised): 17 min on 16 vCPUs (Intel Xeon)"}, {"method": "r²SCAN0", "program": "dft", "values": {"magnetic order": "ferromagnetic", "net spin moment": 6.0, "spin moment of Sm": 5.89}, "volume_above_measured_percent": 1.4, "vCPU_hours": 16, "longest_run": "r²SCAN0 single point (4 atoms, 500 k-points, spin-polarised): 16 min on 16 vCPUs (Intel Xeon)"}, {"method": "r²SCANh", "program": "dft", "qualified_as": {"magnetic order": "undecided"}, "values": {"magnetic order": "ferromagnetic", "net spin moment": 5.99, "spin moment of Sm": 5.79}, "volume_above_measured_percent": -2.8, "vCPU_hours": 11, "longest_run": "r²SCANh relaxation (4 atoms, 500 k-points, spin-polarised, 4 steps): 9.3 min on 16 vCPUs (Intel Xeon)"}]}}